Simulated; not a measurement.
{"formula": "CaIr4Si2", "space_group": "P4_2/mnm", "property": "Mössbauer parameters", "of": {"nucleus": "193Ir"}, "method": {"name": "r²SCAN", "program": "dft", "known_error": "These runs use's own PAW data, which differ from the ground state's."}, "notes": ["Spin–orbit coupling is left out, which can move the gradients at and beside Ir. In our tests it moved some heavy elements' by next to nothing, and Bi's in Bi₂Se₃ by over half."], "values": {"sites": {"Ir": {"isomer_shift_mm_per_s": -0.06, "quadrupole_splitting_mm_per_s": -2.45, "Vzz_1e21_V_per_m2": -15.9, "asymmetry": 0.13, "Vzz_axis": "at right angles to c (towards a neighbouring Ir)"}}}, "structure": {"cell": {"a": 7.583, "c": 3.822}, "sites": [["Ca", "2a", 0, 0, 0], ["Ir", "8i", 0.163, 0.5748, 0], ["Si", "4f", 0.2724, 0.2724, 0]], "relaxed_in": "r²SCAN", "starting_structure": "a calculated one from the Alexandria database"}, "ground_state": {"method": "r²SCAN", "program": "dft", "energy_above_hull_meV_per_atom": 91, "magnetic_order": "none"}, "notes_on_the_results": {"notes": ["The parameters are for atoms at rest. Velocities are for the γ ray of 73 keV. The splitting has the sign of eQVzz, for the ground level's tabulated quadrupole moment Q of +751 mb (Stone, IAEA, INDC(NDS)-0833, 2021).", "By Löwdin's projections in the DFT code, Ir's d orbitals hold 8.02 electrons, and dxy + dx²−y² − (dxz + dyz)/2 − dz² is −0.01, with z along the axis of Vzz. These counts move charge from anions to cations, so they compare only between sites with like neighbours, and to about 0.03 electron. A positive imbalance makes Vzz more positive, but uneven p orbitals, which aren't counted, often outweigh it.", "The isomer shift is against Ir metal, from the density at the nucleus by a straight line that is fitted to the measured shifts of 7 sites. So few sites make the known error itself unsure, and five of them are complex ions, which we calculated in salts of our own choice."]}, "run_times": {"this_property": ["r²SCAN single point with electric field gradients (14 atoms, 882 k-points): 90 s on 4 vCPUs (Intel Xeon).", "r²SCAN single point with electric field gradients on a coarser k-mesh as a check (14 atoms, 400 k-points): 32 s on 4 vCPUs (Intel Xeon).", "r²SCAN single point (14 atoms, 400 k-points): 34 s on 4 vCPUs (Intel Xeon).", "Together these used 10 vCPU-minutes."]}}